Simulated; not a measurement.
{"formula": "Ca2GaAlO5", "space_group": "Ima2", "property": "phonon spectrum", "method": {"name": "harmonic phonons by finite displacements in r²SCAN", "program": "The DFT code for the forces and phonopy 4.13 for the interpolation, with our own scripts for the force constants and sums", "known_error": "In our tests of r²SCAN on insulators without moments, the highest optical frequency at Γ, without any longitudinal shift, was typically 1.3% from the measured one (91 crystals) and the entropy at 298 K 1.2% (62), with nine in ten within about 6 and 4%, but one soft polar mode was 30% too low."}, "notes": ["The force constants are from frozen waves at 5 distinct wavevectors, on a superlattice that is at least 10 Å across.", "The LO–TO splitting is from Born charges and ε∞ found by perturbation theory with r²SCAN.", "The sums over the modes are given whether or not the crystal survives to each temperature, and leave out anharmonicity and thermal expansion.", "An instability between the calculated wavevectors could be missed, as could a weak one to a uniform strain.", "The Debye temperature is that of a Debye spectrum with the same mean frequency, and can lie far from the usual one, which rests on the sound waves.", "The dispersion's lines are in the reciprocal axes of the conventional cell, and run from Γ up to the wave that doubles the primitive cell. A point with * is interpolated, which is least sure for the lowest branches, and can make a real mode imaginary. At ζ = 0 the longitudinal modes have their shift for that direction.", "Wavevectors q are in the reciprocal axes of the conventional cell. After ≡ comes the shortest equivalent one.", "The remaining notes are on the crystal's structure and ground state.", "The gap in r²SCAN is typically 20 to 30% too narrow, by our tests."], "values": {"has_imaginary_modes": false, "highest_frequency_cm-1": 780, "optical_frequencies_at_gamma_cm-1": [140, 160, 165, 171, 172, 184, 187, 198, 202, 220, 226, 226, 237, 240, 244, 245, 259, 269, 276, 284, 306, 307, 323, 323, 323, 327, 344, 350, 357, 406, 410, 414, 433, 444, 444, 445, 453, 474, 516, 551, 554, 565, 601, 605, 622, 644, 675, 703, 705, 713, 770], "frequencies_at_zone_boundary_cm-1": {"q = (1/2, 1/2, 0)": [85, 100, 111, 113, 138, 152, 162, 168, 172, 177, 185, 192, 200, 207, 224, 236, 252, 255, 264, 264, 268, 287, 299, 300, 317, 318, 328, 328, 358, 372, 385, 386, 400, 409, 421, 426, 448, 467, 478, 488, 488, 515, 566, 567, 573, 576, 605, 620, 664, 667, 703, 713, 774, 776], "q = (0, 0, 1) ≡ (1, 0, 0)": [88, 96, 111, 116, 154, 159, 162, 168, 180, 185, 193, 208, 208, 209, 220, 223, 244, 245, 248, 260, 272, 281, 290, 295, 302, 313, 320, 332, 347, 351, 362, 367, 406, 416, 417, 441, 444, 449, 453, 467, 521, 546, 551, 565, 574, 605, 615, 644, 661, 687, 690, 716, 762, 763], "q = (1/2, 0, 1/2)": [98, 98, 125, 125, 139, 139, 159, 159, 185, 185, 199, 199, 216, 216, 234, 234, 258, 258, 271, 271, 286, 286, 302, 302, 320, 320, 334, 334, 355, 355, 393, 393, 418, 418, 426, 426, 459, 459, 477, 477, 497, 497, 565, 565, 588, 588, 598, 598, 662, 662, 708, 708, 771, 771], "q = (0, 1/2, 1/2)": [101, 102, 130, 133, 147, 148, 159, 168, 172, 176, 182, 184, 195, 214, 225, 234, 240, 249, 262, 268, 287, 296, 309, 323, 334, 339, 346, 365, 369, 376, 398, 400, 413, 421, 422, 429, 430, 457, 460, 476, 476, 490, 573, 595, 600, 614, 631, 646, 646, 683, 692, 713, 726, 736]}, "dispersion_cm-1": {"(ζ, 0, 0)": {"ζ = 0": [0, 0, 0, 140, 159, 165, 171, 172, 184, 187, 198, 202, 220, 226, 229, 239, 240, 243, 256, 259, 269, 284, 284, 306, 307, 323, 323, 327, 334, 344, 350, 357, 410, 414, 433, 444, 444, 445, 453, 474, 508, 548, 551, 565, 601, 605, 618, 622, 643, 675, 705, 713, 763, 770], "ζ = 1/2*": [52, 54, 86, 131, 147, 162, 164, 173, 183, 197, 202, 204, 215, 215, 222, 226, 234, 255, 257, 265, 271, 277, 277, 300, 304, 315, 323, 334, 338, 351, 359, 361, 409, 410, 428, 442, 444, 448, 453, 470, 515, 547, 551, 565, 583, 605, 617, 644, 646, 677, 701, 715, 763, 767], "ζ = 1": [88, 96, 111, 116, 154, 159, 162, 168, 180, 185, 193, 208, 208, 209, 220, 223, 244, 245, 248, 260, 272, 281, 290, 295, 302, 313, 320, 332, 347, 351, 362, 367, 406, 416, 417, 441, 444, 449, 453, 467, 521, 546, 551, 565, 574, 605, 615, 644, 661, 687, 690, 716, 762, 763]}, "(0, ζ, 0)": {"ζ = 0": [0, 0, 0, 140, 160, 165, 171, 172, 184, 187, 198, 202, 220, 226, 226, 237, 240, 244, 245, 259, 276, 278, 284, 307, 321, 323, 323, 327, 331, 344, 350, 381, 406, 410, 414, 433, 444, 445, 453, 469, 516, 538, 551, 554, 565, 605, 622, 643, 649, 702, 703, 713, 756, 770], "ζ = 1/2*": [89, 92, 104, 136, 140, 143, 147, 166, 174, 182, 183, 191, 196, 220, 228, 240, 246, 256, 256, 262, 273, 289, 290, 305, 314, 319, 326, 333, 356, 372, 384, 391, 394, 411, 422, 428, 449, 459, 482, 486, 495, 511, 567, 567, 570, 580, 605, 629, 639, 691, 696, 714, 769, 780], "ζ = 1": [88, 96, 111, 116, 154, 159, 162, 168, 180, 185, 193, 208, 208, 209, 220, 223, 244, 245, 248, 260, 272, 281, 290, 295, 302, 313, 320, 332, 347, 351, 362, 367, 406, 416, 417, 441, 444, 449, 453, 467, 521, 546, 551, 565, 574, 605, 615, 644, 661, 687, 690, 716, 762, 763]}, "(0, 0, ζ)": {"ζ = 0": [0, 0, 0, 148, 159, 165, 172, 174, 184, 187, 198, 202, 220, 226, 237, 240, 243, 245, 259, 269, 276, 284, 296, 306, 311, 323, 323, 327, 328, 346, 350, 357, 406, 414, 415, 434, 444, 445, 453, 474, 516, 537, 551, 554, 565, 601, 618, 622, 675, 703, 705, 712, 741, 770], "ζ = 1/2*": [94, 100, 122, 132, 139, 148, 151, 157, 167, 192, 202, 206, 209, 228, 235, 241, 241, 254, 275, 279, 285, 291, 294, 311, 313, 313, 323, 349, 351, 360, 389, 395, 408, 419, 423, 440, 452, 464, 476, 477, 493, 500, 563, 567, 588, 588, 589, 617, 633, 686, 702, 710, 764, 777], "ζ = 1": [88, 96, 111, 116, 154, 159, 162, 168, 180, 185, 193, 208, 208, 209, 220, 223, 244, 245, 248, 260, 272, 281, 290, 295, 302, 313, 320, 332, 347, 351, 362, 367, 406, 416, 417, 441, 444, 449, 453, 467, 521, 546, 551, 565, 574, 605, 615, 644, 661, 687, 690, 716, 762, 763]}}, "density_of_states": {"bin_width_cm-1": 40, "percent_of_modes": [0, 1, 4, 7, 10, 8, 9, 8, 8, 5, 6, 8, 4, 3, 5, 4, 3, 5, 1, 2]}, "mean_frequency_cm-1": 371, "mean_frequency_by_element_cm-1": {"Ca": 237, "Ga": 253, "Al": 394, "O": 443}, "debye_temperature_of_the_mean_frequency_K": 711, "widest_gap_cm-1": 9, "branch_groups": [{"branches": 52, "range_cm-1": [0, 717], "kinetic_energy_percent": {"O": 54, "Ca": 23, "Ga": 11, "Al": 11}}, {"branches": 2, "range_cm-1": [726, 780], "kinetic_energy_percent": {"O": 86}}], "zero_point_energy_meV_per_atom": 68.9, "vibrational_free_energy_meV_per_atom": {"50 K": 69, "100 K": 68, "200 K": 61, "298 K": 46, "600 K": -34, "1000 K": -195}, "vibrational_entropy_J_per_K_mol_atoms": {"50 K": 0.7, "100 K": 3.4, "200 K": 10.8, "298 K": 17.5, "600 K": 32.4, "1000 K": 44.5}, "isochoric_heat_capacity_J_per_K_mol_atoms": {"50 K": 1.9, "100 K": 6.8, "200 K": 14.7, "298 K": 18.8, "600 K": 23.1, "1000 K": 24.2}, "isochoric_specific_heat_at_298_K_J_per_g_K": 0.66, "mean_on_site_force_constant_N_per_m": {"Ca": 156, "Ga": 373, "Al": 289, "O": 215}, "rms_displacement_along_one_axis_at_298_K_Å": {"Ca": 0.076, "Ga": 0.066, "Al": 0.072, "O": 0.078}, "rms_displacement_along_one_axis_at_0_K_Å": {"Ca": 0.046, "Ga": 0.037, "Al": 0.046, "O": 0.055}, "rms_displacement_by_axis_at_298_K_Å": {"Ca": {"a": 0.067, "b": 0.077, "c": 0.084}, "Ga": {"a": 0.058, "b": 0.069, "c": 0.07}, "Al": {"a": 0.095, "b": 0.057, "c": 0.057}, "O": {"a": 0.076, "b": 0.077, "c": 0.083}}}, "structure": {"cell": {"a": 14.725, "b": 5.388, "c": 5.236}, "sites": [["Ca", "8c", 0.1056, 0.0222, 0], ["Ga", "4b", 0.25, 0.5685, 0.0443], ["Al", "4a", 0, 0, 0.4926], ["O", "4b", 0.25, 0.6117, 0.4026], ["O", "8c", 0.0095, 0.7475, 0.2435], ["O", "8c", 0.1375, 0.0549, 0.4733]], "relaxed_in": "r²SCAN", "starting_structure": "a calculated one from the Open Quantum Materials Database"}, "ground_state": {"method": "r²SCAN", "program": "dft", "energy_above_hull_meV_per_atom": 0, "magnetic_order": "none"}, "notes_on_the_results": {"notes": ["The optical frequencies at Γ are without the shift of the longitudinal modes, which takes none above the highest.", "The zone's boundary is listed only where a wave doubles the cell. The softest mode there has 36% of its kinetic energy on Ca, 28% on O, 25% on Ga and 11% on Al. Al moves furthest."]}, "run_times": {"this_property": ["r²SCAN single point, 31 runs (18 atoms, 72 k-points): 19 to 27 s each on 4 vCPUs (AMD EPYC), summing to 12 min.", "r²SCAN single point, 98 runs (36 atoms, 36 k-points): 8 to 21 s each on 16 vCPUs, summing to 24 min.", "r²SCAN DFPT permittivity and Born charges with their ground state (18 atoms, 72 k-points, further k-points of its own for the field's response): 12 s on 16 vCPUs (AMD EPYC).", "phonopy, phonon spectrum and thermal properties from given force constants (18 atoms): 10 s on 4 vCPUs (AMD EPYC).", "phonopy, phonon density of states from given force constants (18 atoms): 4 s on 4 vCPUs (AMD EPYC).", "phonopy, phonon dispersion from given force constants (18 atoms): 2 s on 4 vCPUs (AMD EPYC).", "Together these used 7.4 vCPU-hours."]}}